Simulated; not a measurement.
{"formula": "LaSc2Cu2Ga2", "space_group": "R-3m", "property": "optical response and colour of a metal", "method": {"name": "r²SCAN", "program": "dft", "known_error": "In our tests on 21 metals, its reflectance near 633 nm missed the measured one by 4 percentage points in the median, but by 19 to 28 in copper, TiN and AuAl₂, and in an earlier test by 38 in VN."}, "notes": ["The spectrum is that of independent particles, without local fields or spin–orbit coupling. The free electrons' damping isn't calculated, but taken as 0.1 eV. The transitions between bands are smeared by 0.1 eV, and their lifetimes, which would smooth peaks and dips, are left out.", "A reflectance is a flat surface's at normal incidence, and the colour is that of its mirror reflection in daylight. They and ε are means over polarisations. The film is free-standing and has that mean ε, and the sunlight is AM1.5G. The sphere is far smaller than the wavelength, and a value for a range is a mean over photon energy.", "r²SCAN puts the filled d bands of Cu too high, so any transitions from them begin too low, in a true metal by some tenths of an eV. r²SCAN misplaces the f levels of La, so the transitions from or to them are unreliable.", "The lowest plasmon is taken as the first energy at which ε₁ rises through zero with an ε₂ under 2, or under 5 if that zero is sharp. The strongest peak of energy loss can lie far higher. Over 8 eV ε₁ often grazes zero, so the plasmon can be many eV wide, and another zero could have counted. Its energy hasn't been tested against measurement."], "structure": {"cell": {"a": 4.345, "c": 25.942}, "sites": [["La", "3a", 0, 0, 0], ["Sc", "6c", 0, 0, 0.1313], ["Cu", "6c", 0, 0, 0.4227], ["Ga", "6c", 0, 0, 0.2496]], "relaxed_in": "r²SCAN", "starting_structure": "a calculated one from the Alexandria database"}, "values": {"unscreened_plasma_energy_of_free_electrons_eV": 2.16, "least_unscreened_plasma_energy_over_polarisations_eV": 2.1, "polarisation_of_plasmon_and_onset": "none, as they are those of the mean ε", "lowest_plasmon_eV": 12.98, "interband_onset_eV": null, "reflectance_percent": {"450 nm": 46, "550 nm": 50, "633 nm": 51, "650 nm": 51}, "permittivity_at_633_nm": {"ε1": 1.9, "ε2": 19}, "interband_ε2": {"0.5 eV": 21, "0.75 eV": 29, "1 eV": 26, "1.25 eV": 33, "1.5 eV": 26, "2 eV": 19, "3 eV": 11, "5 eV": 8.6}, "colour_CIELAB": {"L*": 76, "a*": 2, "b*": 4, "C*": 4}, "sunlight_absorbed_by_an_opaque_piece_percent": 48, "daylight_through_a_10_nm_film_percent": 28, "width_of_hyperbolic_range_eV": 0.0, "absorption_of_a_small_sphere_in_water_um2_per_um3": {"400 to 700 nm": 17, "700 to 1350 nm": 4.7}, "mean_interband_ε2_from_800_to_2500_nm": 29}, "ground_state": {"method": "r²SCAN", "program": "dft", "energy_above_hull_meV_per_atom": 46, "magnetic_order": "none"}, "notes_on_the_results": {"notes": ["The free electrons' plasma energy is 2.16 eV (2.1 across c and 2.3 along c). The mean ε₁ first rises through zero at 0.32 eV, but with an ε₂ of 25 that is too damped to count as a plasmon. The lowest zero that is sharp, or has little loss, is the plasmon at 12.98 eV.", "Up to 8 eV, the mean ε₂ of the transitions between bands has a local peak of 34 at 1.2 eV. It is already over 1 at 0.3 eV, the lowest energy that is looked at, so no onset is given. A clear window, in which it stays under 1 just above the plasmon, is looked for only where the plasmon lies under 5 eV.", "At 633 nm, depending on the polarisation, it reflects 52% across c and 49% along c, a contrast of 3 points.", "The absorption of a small sphere of it in water has no strong, clear peak between 0.5 and 5 eV, but rises to 56 μm² per μm³ by 5 eV. The sphere's plasmon needs ε₁ near −3.5 and a small ε₂.", "From 2.61 eV to 3.13 eV, ε₁ is negative for one polarisation and positive for another, and that is the widest of several such stretches. But to count as hyperbolic it has to be larger in size than ε₂ in both, and no such range is 0.05 eV wide. Within that stretch it comes nearest at 2.76 eV, where ε is 1.5 + 12i across c and −1.8 + 14i along c."]}, "run_times": {"this_property": ["r²SCAN single point with independent-particle optics (7 atoms, 400 k-points, 113 bands, k·p interpolation between the k-points): 69 s on 4 vCPUs (AMD EPYC)."]}}